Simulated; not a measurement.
{"title": "The resistivity that dilute Ir adds to Ru", "method": "Plane-wave PAW DFT in our DFT code, at 570 eV with a Fermi–Dirac smearing of 0.1 eV. In a small cell of 72 sites, r²SCAN relaxed each defect from one or more shaken starts with no symmetry, and the lowest end was searched for lower electronic and magnetic states in each functional but LAK, which is run without spin, and only where r²SCAN finds no moment. A moment that gains under 0.01 eV is dropped. That form, and up to two within 0.2 eV of it, were then relaxed with their symmetry held in a large cell of 216 sites at the crystal's own lattice, which chose between them. The resistivity is that of a lone defect in the infinite metal, to all orders in the large cell's self-consistent potential (on 4×4×4 k-points), and is averaged over its equivalent sites and orientations. One at.% is one defect for each 100 of the crystal's atoms. PBEsol, RPBE and LAK take the same structure, scaled to their own volume of the crystal. It's the cold, dilute limit, with no phonons, clusters or Kondo effect, and with no spin–orbit coupling unless that is named.", "our tests": "In our r²SCAN tests on about ten symmetric defects in six good metals, a denser mesh or a smearing of 0.04 eV changed the resistivity by at most 2%, and a cell of half the size by at most 4% (or 5% for one very weak scatterer). On 28 impurities' places, about twice as many fresh starts of the same kinds found nothing lower by more than about 0.01 eV, but other kinds of start often did. The functionals' spread is no bound on the error. Where H, B, C, N, O, F, P, S, Cl or Ar stands for a host atom, it was also searched from farther off that site. That found a lower form or pair at about one site in five, as their records say. Other guests had that search only in a few roomy hosts. About 600 of the searched sites also had a wider search in VASP, which led to a still lower form or pair at about 4% of them, so some of the rest probably have one too.", "lab check": "This method passed its lab check on elemental metals. The main method differed from the measured residual resistivities of 67 solutes and vacancies, in 12 elemental metals, by 30% on average, where our limit for passing is 35%. The 6 vacancies were off by a factor of 1.6 on average (5 too high), and the 12 solutes in cobalt by a factor of 1.6 on average (11 too low). The worst was a magnetic solute, too low by a factor of 4.9 in r²SCAN, but within a quarter in three other functionals. The main method differed from 6 less certain values, among them Ru's only two, by a factor of 2.3 on average. We found no measurement for Rh, Ir or a compound.", "host": {"formula": "Ru", "structure": "hcp", "space group": "P6_3/mmc (194)", "a, b and c in r²SCAN, Å": [2.705, 2.705, 4.264]}, "defects": [{"defect": "Ir on the Ru site", "the added resistivity in the dilute limit, in µΩ·cm per at.%, as a mean over directions": {"r²SCAN": 0.144, "PBEsol": 0.138, "RPBE": 0.144, "LAK": 0.146}, "the methods' range, as % of their mean": 6, "that resistivity along each axis, in r²SCAN": {"a": 0.155, "c": 0.121}, "that resistivity from the small cell, in r²SCAN": {"relaxed": 0.14, "with the host's atoms left on their sites": 0.116, "relaxed, with spin–orbit coupling": 0.191}, "the relaxed defect, in r²SCAN": {"nearest atoms' distances from it, Å (and those of their sites in the perfect crystal)": ["6 Ru at 2.65 (2.64)", "6 Ru at 2.71 (2.70)"], "largest move of a host atom, Å": 0.01, "swelling of the crystal at a fixed number of sites, Å³, from the stress": 0.7, "Bader charge, e": -0.43}, "search": {"starts": 1}, "doubts": ["Some of these results are doubtful; see the notes after them."], "notes_on_the_results": {"doubts": ["Spin–orbit coupling, which these values lack, raises the small cell's by 36%."]}}], "series": ["The resistivity of Ir in place of an atom in conductors for wiring", "The resistivity of foreign atoms on the Ru site of Ru"], "structures, in r²SCAN": {"crystal": {"primitive vectors, Å": [[2.7045, 0.0, 0.0], [-1.3523, 2.3422, 0.0], [0.0, 0.0, 4.2635]], "atoms, Å": ["Ru 0 1.5615 1.0659", "Ru 1.3523 0.7807 3.1976"], "supercell, in primitive vectors": [[3, -3, 0], [-3, -6, 0], [0, 0, -4]]}, "Ir on the Ru site": {"place in the crystal, Å": [0.0, 1.561, 1.066], "nearest atoms, from there": ["Ir 0 0 0", "Ru 0 1.567 -2.141", "Ru 0 1.567 2.141", "Ru 1.357 -0.783 -2.141", "Ru 1.357 -0.783 2.141", "Ru -1.357 -0.783 -2.141", "Ru -1.357 -0.783 2.141", "Ru 2.71 -0.001 0", "Ru 1.355 2.347 0", "Ru -1.355 2.347 0", "Ru 1.356 -2.347 0", "Ru -1.356 -2.347 0", "Ru -2.71 -0.001 0", "Ru 2.707 1.563 -2.135", "Ru 2.707 1.563 2.135", "Ru 0 -3.126 -2.135", "Ru 0 -3.126 2.135", "Ru -2.707 1.563 -2.135", "Ru -2.707 1.563 2.135", "Ru 0 0 4.268", "Ru 0 0 -4.268"]}}, "run_times": ["r²SCAN relaxation of the perfect crystal in our DFT code (2 atoms): 9 s on 8 vCPUs (AMD EPYC).", "r²SCAN relaxations from several starts, without symmetry, in our DFT code (72 atoms): 911 s on 16 vCPUs (Intel Xeon).", "r²SCAN search for lower electronic states in our DFT code (72 atoms): 953 s on 16 vCPUs (AMD EPYC).", "PBEsol stresses of the perfect crystal, for its volume, in our DFT code (2 atoms): 14 s on 8 vCPUs (AMD EPYC).", "PBEsol search for lower electronic states in our DFT code (72 atoms): 127 s on 16 vCPUs (AMD EPYC).", "RPBE stresses of the perfect crystal, for its volume, in our DFT code (2 atoms): 15 s on 8 vCPUs (AMD EPYC).", "RPBE search for lower electronic states in our DFT code (72 atoms): 193 s on 16 vCPUs (AMD EPYC).", "r²SCAN relaxation in our DFT code (216 atoms): 264 s on 16 vCPUs (AMD EPYC).", "r²SCAN residual resistivity in our DFT code, in which at least one calculation stopped for want of memory: 473 s on 16 vCPUs (AMD EPYC).", "r²SCAN residual resistivity in our DFT code (216 atoms): 31 s on one H200.", "PBEsol residual resistivity in our DFT code, in which at least one calculation stopped for want of memory: 437 s on 16 vCPUs (Intel Xeon).", "PBEsol residual resistivity in our DFT code (216 atoms): 24 s on one H200.", "RPBE residual resistivity in our DFT code, in which at least one calculation stopped for want of memory: 397 s on 16 vCPUs (AMD EPYC).", "RPBE residual resistivity in our DFT code (216 atoms): 26 s on one H200.", "LAK stresses of the perfect crystal, for its volume, in our DFT code (2 atoms): 19 s on 8 vCPUs (AMD EPYC).", "LAK residual resistivity in our DFT code, in which at least one calculation stopped for want of memory: 199 s on 16 vCPUs (AMD EPYC).", "LAK residual resistivity in our DFT code (216 atoms): 32 s on one H200.", "r²SCAN residual resistivity in our DFT code, 2 runs (72 atoms): 84 to 95 s each on 16 vCPUs (AMD EPYC).", "r²SCAN+SOC residual resistivity in our DFT code (72 atoms): 646 s on 16 vCPUs (AMD EPYC).", "r²SCAN single point on the perfect supercell in our DFT code, 2 runs (72 to 216 atoms): 18 to 61 s each on 16 vCPUs (AMD EPYC).", "PBEsol single point on the perfect supercell in our DFT code (216 atoms): 57 s on 16 vCPUs (AMD EPYC).", "RPBE single point on the perfect supercell in our DFT code (216 atoms): 56 s on 16 vCPUs (AMD EPYC).", "r²SCAN stresses of the perfect crystal, for its volume, in our DFT code (2 atoms): 17 s on 8 vCPUs (AMD EPYC)."]}